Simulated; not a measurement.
{"formula": "Ca2Zr3O8", "space_group": "C2/m", "property": "point defect", "of": {"defect": "Al on Zr's site", "site": ["Zr", "2a", 0, 0, 0]}, "method": {"name": "HSE06 supercell at one k-point, with the atoms held where r²SCAN left them after a search in PBEsol, and corrected for its size", "program": "VASP 6.6.1, with our DFT code for the band gap and the permittivities, and pydefect 0.10.1 for the correction", "known_error": "Only two deep acceptors' levels were checked, which were 0.06 and 0.13 eV deeper than measured; it binds localised holes less deeply than our study in r²SCAN, by up to 2 eV in the widest gaps."}, "notes": ["This Al has no valence electron left to give once the defect's charge is −1, so at +1 the further holes are on the host's atoms. Only the nearest neighbours are listed, so longer bonds may be left out.", "The remaining notes are on the crystal's structure and ground state.", "The gap in r²SCAN is typically 20 to 30% too narrow, by our tests."], "caution": "Some of these results are doubtful; see the notes after them.", "values": {"host_band_gap_eV": 5.39, "stable_charges": [1, -1], "transition_levels": [{"charges": "+1/-1", "above_valence_band_eV": 1.33, "below_conduction_band_eV": 4.07}]}, "structure": {"cell": {"a": 11.301, "b": 6.514, "c": 5.422, "beta": 111.2}, "sites": [["Ca", "4i", 0.2799, 0, 0.849], ["Zr", "2a", 0, 0, 0], ["Zr", "4h", 0, 0.2639, 0.5], ["O", "4i", 0.1017, 0, 0.4138], ["O", "4i", 0.3968, 0, 0.5687], ["O", "8j", 0.1109, 0.2185, 0.8974]], "relaxed_in": "r²SCAN", "starting_structure": "a calculated one from the Open Quantum Materials Database"}, "ground_state": {"method": "r²SCAN", "program": "our DFT code", "energy_above_hull_meV_per_atom": 59, "magnetic_order": "none"}, "notes_on_the_results": {"notes": ["Charges from +3 to −1 were calculated, in a supercell of 65 atoms whose images lie 9.7 Å apart. There, at one mean-value k-point, away from Γ, VASP relaxed 20 defect structures with PBEsol, and then, with r²SCAN, the best at each charge that the defect held. A relaxation stops, often at its first step in the second functional, once it is predicted to gain under 4 meV more in the first or 8 meV in the second, and that gain is counted. One that runs out of steps may have up to 50 meV left. The size correction (after Kumagai and Oba) uses a static permittivity of 10.7 to 19.2 by axis. Of two sites it is on the one that is lowest at a charge of −1, by 0.02 eV in PBEsol. Its other charges were started only there, and on another site its levels may differ.", "VASP then ran HSE06 on four of the defect's structures and on the perfect cell, with the atoms held. Those are the states that were stable in r²SCAN or might become so, and the hybrid hasn't tested any other charge. The valence-band top is the perfect cell's highest level, moved by r²SCAN's step from its k-point to the true top, and the gap of 5.4 eV is HSE06's by our DFT code.", "As the Fermi level rises through the gap, the defect's charge goes from +1 to −1. (+1/−1) lies 1.33 eV above the valence-band top and 4.07 eV below the conduction-band bottom. It takes more than one electron at once (negative U), and there the charge 0 lies 0.18 eV higher.", "Counting from the valence-band top, the study from r²SCAN's energies, in the same gap, has (+1/0) unsettled at 0.86 eV; (0/−1) at 1.53 eV. That study's energy at a charge of 0 isn't plain r²SCAN's, whose self-interaction tends to spread a carrier. The trapped hole's energy is taken from its orbital, as calculated in the same structure without that carrier.", "At a charge of −1, it has 6 O at 1.96 to 2.05 Å, where Zr had 6 O at 2.11 Å. At a charge of +1, it has 6 O at 1.80 to 2.07 Å, where Zr had 6 O at 2.11 Å, and lies 0.4 Å off the site, and two O have formed a bond of 1.53 Å.", "At a charge of +1, HSE06 leaves a force of 0.8 eV/Å, net of any in the perfect cell, on an atom, so that state might gain up to some tenths of an eV by relaxing. With self-interaction taken out, the study in r²SCAN traps a hole 1.53 eV from the valence-band top, at a charge of 0. Methods can differ by half an eV or more on such a carrier, even on one structure.", "HSE06 often makes so wide a gap too narrow, by a few tenths of an eV or, in the widest, by over 2 eV, so levels may lie further from one edge or both than is given, and one just inside the true gap may be missed.", "The remaining notes are on the crystal's structure and ground state.", "Learned potentials relaxed some other structures of this formula and put them higher, and DFT didn't calculate them, so one may still be lower."]}, "run_times": {"this_property": ["Our DFT code, r²SCAN single point (13 atoms, 60 k-points): 6 s on 4 vCPUs (Intel Xeon Platinum 8488C).", "Our DFT code, HSE06 single point with band energies (13 atoms, 30 k-points, bands at 6 k-points): 40 s on 16 vCPUs (AMD EPYC).", "Our DFT code, r²SCAN single point with band energies (13 atoms, 135 k-points, bands at 4 k-points): 13 s on 4 vCPUs (Intel Xeon 6975P-C).", "Our DFT code, r²SCAN DFPT Γ-point phonons, permittivity and Born charges with their ground state (13 atoms, 60 k-points, further k-points of its own for the field's response): 16 s on 16 vCPUs (AMD EPYC).", "pydefect, finite-size charge corrections, 31 runs: 1 to 4 s each on 4 vCPUs (AMD EPYC), summing to 70 s.", "Its runs, timed or not, include those on the perfect crystal, and the semilocal search for the defect's structures."]}}